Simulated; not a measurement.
{"series": "On fluorides and fluorinated surfaces, a metal atom takes 4 Cl in exchange for the surface's halide", "what_changes": "the surface", "about": "These values are gathered from the members' own records, and the series may have further members that aren't given here. A pair of members is compared in the methods that have both. The methods disagree on it if two put it in opposite orders, each by more than any stated margin, and it's otherwise too close to tell if one is within that margin. Signs are counted likewise. A percentage is null where the mean size is within the margin. Agreement between methods doesn't show that they're right.", "quantities": [{"quantity": "the energy to take up the last ligand from its acid, in eV", "methods_and_checks": ["A model of a step in thermal atomic layer etching. Materials and reagents are varied systematically, so this pair needn't be a known or workable etch. Each value is the energy of its equation's right side less the left, so a large positive one is a very unfavourable step. What isn't in square brackets is a gas. Each gas is the one written molecule, though some would condense or form dimers, as those of Al and Ga do strongly. Plane-wave PAW DFT, with no zero-point terms. Learned potentials proposed the structures, r²SCAN+rVV10 converged them, and any other method is a single point on those. RPBE has no dispersion term, so can put a state that dispersion binds, as it does a large adsorbed molecule, far too high. This sort missed our check against the temperatures at which chlorosilanes and TiCl₄ begin to etch fluoride powders, which tests only an order. Over 17 cases, the energy of an atom's whole removal from one flat face in r²SCAN+rVV10 put 28 of 38 like pairs (74%) in the measured order, where the mark was 75% and chance gives 50%. Those cases rest on seven slabs, and no other ligand or sort of surface was tested. With two or more ligands on the atom, one search alone can miss a far lower form. "], "members": [{"member": "HfF₄(-111)", "note": "[Hf with 3 Cl] + HCl → [Hf with 4 Cl] + HF. With 4 Cl, 1 of the surface's own F has gone to a new site, and that state's energy includes this, on which the methods can differ much. By a learned potential, the surface with 4 Cl on its Hf atom and 4 F fewer is metastable by about 0.7 eV. This slab ends otherwise than ZrF₄'s of the same face, with two terminal F on the site for one, so their difference isn't the element's.", "HSE06-D3(BJ)": 0.74, "rev-vdW-DF2": 0.77, "RPBE": 0.94, "ωB97M-V": 0.76}, {"member": "HfF₄(100)", "note": "[Hf with 3 Cl] + HCl → [Hf with 4 Cl] + HF. With 4 Cl, a ligand is mainly bonded to a neighbouring Hf atom. By a learned potential, the surface with 4 Cl on its Hf atom and 4 F fewer is metastable by about 0.6 eV.", "r²SCAN+rVV10": 0.83, "HSE06-D3(BJ)": 0.7, "rev-vdW-DF2": 0.78, "RPBE": 0.92, "ωB97M-V": 0.83}, {"member": "HfF₄(100) with one added HfF₄ unit", "note": "[Hf with 3 Cl] + HCl → [Hf with 4 Cl] + HF. It starts from a rebuilt surface, 0.09 eV below the prepared one in r²SCAN+rVV10, in which the Hf atom has 6 F as neighbours. HSE06-D3(BJ), rev-vdW-DF2 and above all RPBE put the prepared surface below the rebuilt one, which shifts their values wherever only one side is rebuilt. With 4 Cl, the Hf atom has moved 2.0 Å from its place in the rebuilt surface. With 4 Cl, a ligand is mainly bonded to a neighbouring Hf atom.", "r²SCAN+rVV10": 0.42, "HSE06-D3(BJ)": 0.28, "rev-vdW-DF2": 0.34, "RPBE": 0.38}, {"member": "SnF₄(001)", "note": "[Sn with 3 Cl] + HCl → [Sn with 4 Cl] + HF. With 3 Cl, 1 Cl lies under the surface, and no way there was calculated. So that state's energy isn't that of binding on top. With 4 Cl, 1 Cl lies under the surface, and no way there was calculated. So that state's energy isn't that of binding on top. By a learned potential, the surface with 3 Cl on its Sn atom and 3 F fewer is metastable by about 0.8 eV.", "r²SCAN+rVV10": 0.37, "HSE06-D3(BJ)": 0.2, "rev-vdW-DF2": 0.16, "RPBE": 0.12, "ωB97M-V": 0.39}, {"member": "amorphous HfF₄", "note": "[Hf with 3 Cl] + HCl → [Hf with 4 Cl] + HF. By a learned potential, the surface with 4 Cl on its Hf atom and 4 F fewer is metastable by about 0.6 eV. Its own record lists a doubt.", "r²SCAN+rVV10": 0.81, "HSE06-D3(BJ)": 0.69, "RPBE": 0.88, "ωB97M-V": 0.78}, {"member": "amorphous HfOF₂", "note": "[Hf with 3 Cl] + HCl → [Hf with 4 Cl] + HF. It starts from a rebuilt surface, 0.24 eV below the prepared one in r²SCAN+rVV10, in which the Hf atom has moved 2.1 Å and has 6 F and 1 O as neighbours. With 3 Cl, 1 of the surface's own F has gone to a new site, and that state's energy includes this, on which the methods can differ much. Its own record lists a doubt.", "r²SCAN+rVV10": 0.53, "HSE06-D3(BJ)": 0.44, "rev-vdW-DF2": 0.57, "ωB97M-V": 0.45}, {"member": "amorphous HfO₂ with 6.7 F per nm²", "note": "[Hf with 3 Cl] + HCl → [Hf with 4 Cl] + HF. It starts from a rebuilt surface, 0.21 eV below the prepared one in r²SCAN+rVV10, in which the Hf atom has 5 F and 1 O as neighbours. An O and an F beside that atom have traded sites. With 4 Cl, 1 of the surface's own O has changed site. That state's energy includes this, on which the methods can differ much. By a learned potential, the surface with 4 Cl on its Hf atom and 4 F fewer is metastable by about 0.4 eV. The whole face can rebuild to a lower form. Its own record lists a doubt.", "r²SCAN+rVV10": 0.52, "HSE06-D3(BJ)": 0.39, "rev-vdW-DF2": 0.54, "RPBE": 1.02}, {"member": "amorphous ZrF₄", "note": "[Zr with 3 Cl] + HCl → [Zr with 4 Cl] + HF. With 4 Cl, the Zr atom has moved 3.0 Å from its site, and is already partly removed. By a learned potential, the surface with 4 Cl on its Zr atom and 4 F fewer is metastable by about 0.3 eV. Its own record lists a doubt.", "HSE06-D3(BJ)": 0.38, "rev-vdW-DF2": 0.39, "ωB97M-V": 0.8}, {"member": "fluorinated anatase TiO₂(101), with 10.3 F per nm²", "note": "[Ti with 3 Cl] + HCl → [Ti with 4 Cl] + HF. With 3 Cl, 1 of the surface's own O has changed site. That state's energy includes this, on which the methods can differ much. With 3 Cl, the Ti atom has moved 3.9 Å from its site, and is already partly removed. With 4 Cl, 1 of the surface's own O has changed site. That state's energy includes this, on which the methods can differ much. With 4 Cl, the Ti atom has moved 3.9 Å from its site, and is already partly removed. By a learned potential, the surface with 3 Cl on its Ti atom and 3 F fewer is metastable by about 1.5 eV.", "r²SCAN+rVV10": 0.33, "HSE06-D3(BJ)": 0.14, "rev-vdW-DF2": 0.28, "RPBE": 0.4}, {"member": "fluorinated monoclinic HfO₂(-111), with 18.3 F per nm²", "note": "[Hf with 3 Cl] + HCl → [Hf with 4 Cl] + HF. It starts from a rebuilt surface, 1.19 eV below the prepared one in r²SCAN+rVV10, in which the Hf atom has already come out onto the surface, 6.3 Å from its site, and has 6 F as neighbours. An O and an F have also traded sites 8 Å from that atom, which gives 0.2 eV of that gain. The whole face can rebuild to a lower form. Its own record lists a doubt.", "r²SCAN+rVV10": 0.52, "rev-vdW-DF2": 0.48, "RPBE": 0.6}, {"member": "fluorinated monoclinic ZrO₂(-111), with 18.0 F per nm²", "note": "[Zr with 3 Cl] + HCl → [Zr with 4 Cl] + HF. It starts from a rebuilt surface, 0.85 eV below the prepared one in r²SCAN+rVV10, in which the Zr atom has already come out onto the surface, 6.4 Å from its site, and has 6 F as neighbours. An O and an F have also traded sites 8 Å from that atom, which gives 0.2 eV of that gain. The whole face can rebuild to a lower form. Its own record lists a doubt.", "HSE06-D3(BJ)": 0.34, "RPBE": 0.6, "ωB97M-V": 0.48}, {"member": "fluorinated rutile SnO₂(110), with 9.3 F per nm²", "note": "[Sn with 3 Cl] + HCl → [Sn with 4 Cl] + HF. With 3 Cl, 1 of the surface's own O has changed site. That state's energy includes this, on which the methods can differ much. With 3 Cl, the Sn atom has moved 2.7 Å from its site, and is already partly removed. With 4 Cl, the Sn atom has moved 3.1 Å from its site, and is already partly removed. By a learned potential, the surface with 4 Cl on its Sn atom and 4 F fewer is metastable by about 3.6 eV. Its own record lists a doubt.", "HSE06-D3(BJ)": 0.7, "rev-vdW-DF2": 0.69, "RPBE": 0.74}, {"member": "β-ZrF₄(-111)", "note": "[Zr with 3 Cl] + HCl → [Zr with 4 Cl] + HF. By a learned potential, the surface with 4 Cl on its Zr atom and 4 F fewer is metastable by about 0.4 eV.", "r²SCAN+rVV10": 0.75, "HSE06-D3(BJ)": 0.71, "rev-vdW-DF2": 0.82, "RPBE": 1.26, "ωB97M-V": 0.71}, {"member": "β-ZrF₄(100)", "note": "[Zr with 3 Cl] + HCl → [Zr with 4 Cl] + HF. By a learned potential, the surface with 4 Cl on its Zr atom and 4 F fewer is metastable by about 0.6 eV.", "r²SCAN+rVV10": 0.81, "HSE06-D3(BJ)": 0.68, "rev-vdW-DF2": 0.76, "RPBE": 0.91, "ωB97M-V": 0.82}, {"member": "β-ZrF₄(100) with one added ZrF₄ unit", "note": "[Zr with 3 Cl] + HCl → [Zr with 4 Cl] + HF. It starts from a rebuilt surface, 0.06 eV below the prepared one in r²SCAN+rVV10, in which the Zr atom has 6 F as neighbours. HSE06-D3(BJ), rev-vdW-DF2 and above all RPBE put the prepared surface below the rebuilt one, which shifts their values wherever only one side is rebuilt. With 4 Cl, the Zr atom has moved 2.0 Å from its place in the rebuilt surface. With 4 Cl, a ligand is mainly bonded to a neighbouring Zr atom.", "r²SCAN+rVV10": 0.42}]}, {"quantity": "the energy for the atom to leave with its ligands, in eV", "methods_and_checks": ["A model of a step in thermal atomic layer etching. Materials and reagents are varied systematically, so this pair needn't be a known or workable etch. Each value is the energy of its equation's right side less the left, so a large positive one is a very unfavourable step. What isn't in square brackets is a gas. Each gas is the one written molecule, though some would condense or form dimers, as those of Al and Ga do strongly. Plane-wave PAW DFT, with no zero-point terms. Learned potentials proposed the structures, r²SCAN+rVV10 converged them, and any other method is a single point on those. RPBE has no dispersion term, so can put a state that dispersion binds, as it does a large adsorbed molecule, far too high. This sort missed our check against the temperatures at which chlorosilanes and TiCl₄ begin to etch fluoride powders, which tests only an order. Over 17 cases, the energy of an atom's whole removal from one flat face in r²SCAN+rVV10 put 28 of 38 like pairs (74%) in the measured order, where the mark was 75% and chance gives 50%. Those cases rest on seven slabs, and no other ligand or sort of surface was tested. With two or more ligands on the atom, one search alone can miss a far lower form. "], "members": [{"member": "HfF₄(-111)", "note": "[Hf with 4 Cl] → [vacancy] + HfCl₄. With 4 Cl, 1 of the surface's own F has gone to a new site, and that state's energy includes this, on which the methods can differ much. By a learned potential, the surface with 4 Cl on its Hf atom and 4 F fewer is metastable by about 0.7 eV. This slab ends otherwise than ZrF₄'s of the same face, with two terminal F on the site for one, so their difference isn't the element's.", "r²SCAN+rVV10": 1.89, "HSE06-D3(BJ)": 1.89, "rev-vdW-DF2": 1.43, "RPBE": -0.17, "ωB97M-V": 1.97}, {"member": "HfF₄(100)", "note": "[Hf with 4 Cl] → [vacancy] + HfCl₄. With 4 Cl, a ligand is mainly bonded to a neighbouring Hf atom. By a learned potential, the surface with 4 Cl on its Hf atom and 4 F fewer is metastable by about 0.6 eV.", "r²SCAN+rVV10": 2.38, "HSE06-D3(BJ)": 2.12, "rev-vdW-DF2": 1.51, "RPBE": -0.99, "ωB97M-V": 2.49}, {"member": "HfF₄(100) with one added HfF₄ unit", "note": "[Hf with 4 Cl] → [vacancy] + HfCl₄. It starts from a rebuilt surface, 0.09 eV below the prepared one in r²SCAN+rVV10, in which the Hf atom has 6 F as neighbours. HSE06-D3(BJ), rev-vdW-DF2 and above all RPBE put the prepared surface below the rebuilt one, which shifts their values wherever only one side is rebuilt. With 4 Cl, the Hf atom has moved 2.0 Å from its place in the rebuilt surface. With 4 Cl, a ligand is mainly bonded to a neighbouring Hf atom.", "r²SCAN+rVV10": 1.63, "HSE06-D3(BJ)": 1.41, "rev-vdW-DF2": 1.08, "RPBE": -0.63, "ωB97M-V": 1.77}, {"member": "SnF₄(001)", "note": "[Sn with 4 Cl] → [vacancy] + SnCl₄. With 4 Cl, 1 Cl lies under the surface, and no way there was calculated. So that state's energy isn't that of binding on top. By a learned potential, the surface with 4 Cl on its Sn atom and 4 F fewer is metastable by about 0.3 eV.", "r²SCAN+rVV10": 2.08, "HSE06-D3(BJ)": 1.87, "rev-vdW-DF2": 1.3, "RPBE": -0.67, "ωB97M-V": 1.82}, {"member": "amorphous HfF₄", "note": "[Hf with 4 Cl] → [vacancy] + HfCl₄. By a learned potential, the surface with 4 Cl on its Hf atom and 4 F fewer is metastable by about 0.6 eV. Its own record lists a doubt.", "r²SCAN+rVV10": 2.08, "HSE06-D3(BJ)": 1.97, "rev-vdW-DF2": 1.45, "ωB97M-V": 2.2}, {"member": "amorphous HfOF₂", "note": "[Hf with 4 Cl] → [vacancy] + HfCl₄. It starts from a rebuilt surface, 0.24 eV below the prepared one in r²SCAN+rVV10, in which the Hf atom has moved 2.1 Å and has 6 F and 1 O as neighbours. Its own record lists a doubt.", "r²SCAN+rVV10": 2.49, "HSE06-D3(BJ)": 2.21, "rev-vdW-DF2": 1.68, "ωB97M-V": 2.7}, {"member": "amorphous HfO₂ with 6.7 F per nm²", "note": "[Hf with 4 Cl] → [vacancy] + HfCl₄. It starts from a rebuilt surface, 0.21 eV below the prepared one in r²SCAN+rVV10, in which the Hf atom has 5 F and 1 O as neighbours. An O and an F beside that atom have traded sites. With 4 Cl, 1 of the surface's own O has changed site. That state's energy includes this, on which the methods can differ much. Around the vacancy, 1 of the surface's own O has changed site. That state's energy includes this, on which the methods can differ much. By a learned potential, the surface with 4 Cl on its Hf atom and 4 F fewer is metastable by about 0.4 eV. The whole face can rebuild to a lower form. Its own record lists a doubt.", "r²SCAN+rVV10": 4.06, "HSE06-D3(BJ)": 4.11, "rev-vdW-DF2": 3.26, "RPBE": 1.02, "ωB97M-V": 4.39}, {"member": "amorphous ZrF₄", "note": "[Zr with 4 Cl] → [vacancy] + ZrCl₄. With 4 Cl, the Zr atom has moved 3.0 Å from its site, and is already partly removed. By a learned potential, the surface with 4 Cl on its Zr atom and 4 F fewer is metastable by about 0.3 eV. Its own record lists a doubt.", "r²SCAN+rVV10": 1.61, "HSE06-D3(BJ)": 1.64, "rev-vdW-DF2": 1.27, "RPBE": 0.08, "ωB97M-V": 1.6}, {"member": "fluorinated anatase TiO₂(101), with 10.3 F per nm²", "note": "[Ti with 4 Cl] → [vacancy] + TiCl₄. With 4 Cl, 1 of the surface's own O has changed site. That state's energy includes this, on which the methods can differ much. With 4 Cl, the Ti atom has moved 3.9 Å from its site, and is already partly removed. Around the vacancy, 1 of the surface's own O has changed site. That state's energy includes this, on which the methods can differ much. By a learned potential, the surface with 4 Cl on its Ti atom and 4 F fewer is metastable by about 1.4 eV.", "r²SCAN+rVV10": 1.96, "HSE06-D3(BJ)": 2.21, "rev-vdW-DF2": 1.54, "RPBE": -0.08, "ωB97M-V": 2.02}, {"member": "fluorinated monoclinic HfO₂(-111), with 18.3 F per nm²", "note": "[Hf with 4 Cl] → [vacancy] + HfCl₄. It starts from a rebuilt surface, 1.19 eV below the prepared one in r²SCAN+rVV10, in which the Hf atom has already come out onto the surface, 6.3 Å from its site, and has 6 F as neighbours. An O and an F have also traded sites 8 Å from that atom, which gives 0.2 eV of that gain. The whole face can rebuild to a lower form. Its own record lists a doubt.", "r²SCAN+rVV10": 2.28, "HSE06-D3(BJ)": 2.29, "rev-vdW-DF2": 1.77, "ωB97M-V": 2.45}, {"member": "fluorinated monoclinic ZrO₂(-111), with 18.0 F per nm²", "note": "[Zr with 4 Cl] → [vacancy] + ZrCl₄. It starts from a rebuilt surface, 0.85 eV below the prepared one in r²SCAN+rVV10, in which the Zr atom has already come out onto the surface, 6.4 Å from its site, and has 6 F as neighbours. An O and an F have also traded sites 8 Å from that atom, which gives 0.2 eV of that gain. The whole face can rebuild to a lower form. Its own record lists a doubt.", "r²SCAN+rVV10": 2.22, "HSE06-D3(BJ)": 2.21, "RPBE": 0.23, "ωB97M-V": 2.34}, {"member": "fluorinated rutile SnO₂(110), with 9.3 F per nm²", "note": "[Sn with 4 Cl] → [vacancy] + SnCl₄. With 4 Cl, the Sn atom has moved 3.1 Å from its site, and is already partly removed. By a learned potential, the surface with 4 Cl on its Sn atom and 4 F fewer is metastable by about 3.6 eV. Its own record lists a doubt.", "r²SCAN+rVV10": 1.53, "HSE06-D3(BJ)": 1.64, "rev-vdW-DF2": 1.11, "ωB97M-V": 1.56}, {"member": "β-ZrF₄(-111)", "note": "[Zr with 4 Cl] → [vacancy] + ZrCl₄. By a learned potential, the surface with 4 Cl on its Zr atom and 4 F fewer is metastable by about 0.4 eV.", "r²SCAN+rVV10": 1.53, "HSE06-D3(BJ)": 1.35, "rev-vdW-DF2": 0.81, "RPBE": -1.48, "ωB97M-V": 1.61}, {"member": "β-ZrF₄(100)", "note": "[Zr with 4 Cl] → [vacancy] + ZrCl₄. By a learned potential, the surface with 4 Cl on its Zr atom and 4 F fewer is metastable by about 0.6 eV.", "r²SCAN+rVV10": 2.24, "HSE06-D3(BJ)": 2.06, "rev-vdW-DF2": 1.45, "RPBE": -1.08, "ωB97M-V": 2.36}, {"member": "β-ZrF₄(100) with one added ZrF₄ unit", "note": "[Zr with 4 Cl] → [vacancy] + ZrCl₄. It starts from a rebuilt surface, 0.06 eV below the prepared one in r²SCAN+rVV10, in which the Zr atom has 6 F as neighbours. HSE06-D3(BJ), rev-vdW-DF2 and above all RPBE put the prepared surface below the rebuilt one, which shifts their values wherever only one side is rebuilt. With 4 Cl, the Zr atom has moved 2.0 Å from its place in the rebuilt surface. With 4 Cl, a ligand is mainly bonded to a neighbouring Zr atom.", "r²SCAN+rVV10": 1.55, "HSE06-D3(BJ)": 1.33, "rev-vdW-DF2": 1.02, "ωB97M-V": 1.63}]}, {"quantity": "the energy of the whole removal from this site, in eV", "methods_and_checks": ["A model of a step in thermal atomic layer etching. Materials and reagents are varied systematically, so this pair needn't be a known or workable etch. Each value is the energy of its equation's right side less the left, so a large positive one is a very unfavourable step. What isn't in square brackets is a gas. Each gas is the one written molecule, though some would condense or form dimers, as those of Al and Ga do strongly. Plane-wave PAW DFT, with no zero-point terms. Learned potentials proposed the structures, r²SCAN+rVV10 converged them, and any other method is a single point on those. RPBE has no dispersion term, so can put a state that dispersion binds, as it does a large adsorbed molecule, far too high. This sort missed our check against the temperatures at which chlorosilanes and TiCl₄ begin to etch fluoride powders, which tests only an order. Over 17 cases, the energy of an atom's whole removal from one flat face in r²SCAN+rVV10 put 28 of 38 like pairs (74%) in the measured order, where the mark was 75% and chance gives 50%. Those cases rest on seven slabs, and no other ligand or sort of surface was tested. With two or more ligands on the atom, one search alone can miss a far lower form. "], "members": [{"member": "HfF₄(-111)", "note": "[surface] + 4 HCl → [vacancy] + HfCl₄ + 4 HF. This slab ends otherwise than ZrF₄'s of the same face, with two terminal F on the site for one, so their difference isn't the element's.", "r²SCAN+rVV10": 3.72, "HSE06-D3(BJ)": 3.29, "rev-vdW-DF2": 3.18, "RPBE": 2.06, "ωB97M-V": 3.7}, {"member": "HfF₄(100)", "note": "[surface] + 4 HCl → [vacancy] + HfCl₄ + 4 HF.", "r²SCAN+rVV10": 4.41, "HSE06-D3(BJ)": 3.72, "rev-vdW-DF2": 3.53, "RPBE": 1.7, "ωB97M-V": 4.44}, {"member": "HfF₄(100) with one added HfF₄ unit", "note": "[surface] + 4 HCl → [vacancy] + HfCl₄ + 4 HF. It starts from a rebuilt surface, 0.09 eV below the prepared one in r²SCAN+rVV10, in which the Hf atom has 6 F as neighbours. HSE06-D3(BJ), rev-vdW-DF2 and above all RPBE put the prepared surface below the rebuilt one, which shifts their values wherever only one side is rebuilt.", "r²SCAN+rVV10": 2.97, "HSE06-D3(BJ)": 2.1, "rev-vdW-DF2": 2.1, "ωB97M-V": 3.02}, {"member": "SnF₄(001)", "note": "[surface] + 4 HCl → [vacancy] + SnCl₄ + 4 HF.", "r²SCAN+rVV10": 3.1, "HSE06-D3(BJ)": 2.21, "rev-vdW-DF2": 1.8, "RPBE": 0.1, "ωB97M-V": 2.72}, {"member": "amorphous HfF₄", "note": "[surface] + 4 HCl → [vacancy] + HfCl₄ + 4 HF. Its own record lists a doubt.", "r²SCAN+rVV10": 3.76, "HSE06-D3(BJ)": 3.22, "rev-vdW-DF2": 3.06, "RPBE": 1.61, "ωB97M-V": 3.81}, {"member": "amorphous HfOF₂", "note": "[surface] + 4 HCl → [vacancy] + HfCl₄ + 4 HF. It starts from a rebuilt surface, 0.24 eV below the prepared one in r²SCAN+rVV10, in which the Hf atom has moved 2.1 Å and has 6 F and 1 O as neighbours. Its own record lists a doubt.", "r²SCAN+rVV10": 3.95, "HSE06-D3(BJ)": 3.14, "rev-vdW-DF2": 3.09, "ωB97M-V": 4.04}, {"member": "amorphous HfO₂ with 6.7 F per nm²", "note": "[surface] + 4 HCl → [vacancy] + HfCl₄ + 4 HF. It starts from a rebuilt surface, 0.21 eV below the prepared one in r²SCAN+rVV10, in which the Hf atom has 5 F and 1 O as neighbours. An O and an F beside that atom have traded sites. Around the vacancy, 1 of the surface's own O has changed site. That state's energy includes this, on which the methods can differ much. The whole face can rebuild to a lower form. Its own record lists a doubt.", "r²SCAN+rVV10": 5.29, "HSE06-D3(BJ)": 4.76, "rev-vdW-DF2": 4.47, "RPBE": 2.87, "ωB97M-V": 5.42}, {"member": "amorphous ZrF₄", "note": "[surface] + 4 HCl → [vacancy] + ZrCl₄ + 4 HF. Its own record lists a doubt.", "r²SCAN+rVV10": 3.76, "HSE06-D3(BJ)": 3.29, "rev-vdW-DF2": 3.28, "ωB97M-V": 3.85}, {"member": "fluorinated anatase TiO₂(101), with 10.3 F per nm²", "note": "[surface] + 4 HCl → [vacancy] + TiCl₄ + 4 HF. Around the vacancy, 1 of the surface's own O has changed site. That state's energy includes this, on which the methods can differ much.", "r²SCAN+rVV10": 4.4, "HSE06-D3(BJ)": 4.2, "rev-vdW-DF2": 3.68, "RPBE": 2.13, "ωB97M-V": 4.49}, {"member": "fluorinated monoclinic HfO₂(-111), with 18.3 F per nm²", "note": "[surface] + 4 HCl → [vacancy] + HfCl₄ + 4 HF. It starts from a rebuilt surface, 1.19 eV below the prepared one in r²SCAN+rVV10, in which the Hf atom has already come out onto the surface, 6.3 Å from its site, and has 6 F as neighbours. An O and an F have also traded sites 8 Å from that atom, which gives 0.2 eV of that gain. The whole face can rebuild to a lower form. Its own record lists a doubt.", "r²SCAN+rVV10": 3.54, "HSE06-D3(BJ)": 3.08, "rev-vdW-DF2": 3.03, "RPBE": 1.92, "ωB97M-V": 3.62}, {"member": "fluorinated monoclinic ZrO₂(-111), with 18.0 F per nm²", "note": "[surface] + 4 HCl → [vacancy] + ZrCl₄ + 4 HF. It starts from a rebuilt surface, 0.85 eV below the prepared one in r²SCAN+rVV10, in which the Zr atom has already come out onto the surface, 6.4 Å from its site, and has 6 F as neighbours. An O and an F have also traded sites 8 Å from that atom, which gives 0.2 eV of that gain. The whole face can rebuild to a lower form. Its own record lists a doubt.", "r²SCAN+rVV10": 3.44, "HSE06-D3(BJ)": 3.02, "rev-vdW-DF2": 2.98, "RPBE": 1.86, "ωB97M-V": 3.58}, {"member": "fluorinated rutile SnO₂(110), with 9.3 F per nm²", "note": "[surface] + 4 HCl → [vacancy] + SnCl₄ + 4 HF. Its own record lists a doubt.", "r²SCAN+rVV10": 4.5, "HSE06-D3(BJ)": 3.9, "rev-vdW-DF2": 3.21, "RPBE": 1.31, "ωB97M-V": 4.41}, {"member": "β-ZrF₄(-111)", "note": "[surface] + 4 HCl → [vacancy] + ZrCl₄ + 4 HF.", "r²SCAN+rVV10": 3.53, "HSE06-D3(BJ)": 2.97, "rev-vdW-DF2": 2.91, "RPBE": 1.49, "ωB97M-V": 3.62}, {"member": "β-ZrF₄(100)", "note": "[surface] + 4 HCl → [vacancy] + ZrCl₄ + 4 HF.", "r²SCAN+rVV10": 4.24, "HSE06-D3(BJ)": 3.66, "rev-vdW-DF2": 3.45, "RPBE": 1.62, "ωB97M-V": 4.37}, {"member": "β-ZrF₄(100) with one added ZrF₄ unit", "note": "[surface] + 4 HCl → [vacancy] + ZrCl₄ + 4 HF. It starts from a rebuilt surface, 0.06 eV below the prepared one in r²SCAN+rVV10, in which the Zr atom has 6 F as neighbours. HSE06-D3(BJ), rev-vdW-DF2 and above all RPBE put the prepared surface below the rebuilt one, which shifts their values wherever only one side is rebuilt.", "r²SCAN+rVV10": 2.89, "HSE06-D3(BJ)": 2.09, "rev-vdW-DF2": 2.1, "RPBE": 0.1, "ωB97M-V": 2.99}]}, {"quantity": "the energy of the whole removal from the bulk crystal, in eV", "methods_and_checks": ["A model of a step in thermal atomic layer etching. Materials and reagents are varied systematically, so this pair needn't be a known or workable etch. Each value is the energy of its equation's right side less the left, so a large positive one is a very unfavourable step. What isn't in square brackets is a gas. Each gas is the one written molecule, though some would condense or form dimers, as those of Al and Ga do strongly. Plane-wave PAW DFT, with no zero-point terms. Learned potentials proposed the structures, r²SCAN+rVV10 converged them, and any other method is a single point on those. RPBE has no dispersion term, so can put a state that dispersion binds, as it does a large adsorbed molecule, far too high. This sort missed our check against the temperatures at which chlorosilanes and TiCl₄ begin to etch fluoride powders, which tests only an order. Over 17 cases, the energy of an atom's whole removal from one flat face in r²SCAN+rVV10 put 28 of 38 like pairs (74%) in the measured order, where the mark was 75% and chance gives 50%. Those cases rest on seven slabs, and no other ligand or sort of surface was tested. With two or more ligands on the atom, one search alone can miss a far lower form. "], "members": [{"member": "HfF₄(-111)", "note": "[Hf's share of the crystal] + 4 HCl → HfCl₄ + 4 HF. It doesn't depend on the face.", "r²SCAN+rVV10": 3.49, "HSE06-D3(BJ)": 2.87, "rev-vdW-DF2": 2.81, "RPBE": 1.38, "ωB97M-V": 3.53}, {"member": "HfF₄(100)", "note": "[Hf's share of the crystal] + 4 HCl → HfCl₄ + 4 HF. It doesn't depend on the face.", "r²SCAN+rVV10": 3.49, "HSE06-D3(BJ)": 2.87, "rev-vdW-DF2": 2.81, "RPBE": 1.38, "ωB97M-V": 3.53}, {"member": "HfF₄(100) with one added HfF₄ unit", "note": "[Hf's share of the crystal] + 4 HCl → HfCl₄ + 4 HF. It doesn't depend on the face.", "r²SCAN+rVV10": 3.49, "HSE06-D3(BJ)": 2.87, "rev-vdW-DF2": 2.81, "RPBE": 1.38, "ωB97M-V": 3.53}, {"member": "SnF₄(001)", "note": "[Sn's share of the crystal] + 4 HCl → SnCl₄ + 4 HF. It doesn't depend on the face.", "r²SCAN+rVV10": 0.67, "HSE06-D3(BJ)": -0.09, "rev-vdW-DF2": -0.01, "RPBE": -1.07, "ωB97M-V": 0.39}, {"member": "β-ZrF₄(-111)", "note": "[Zr's share of the crystal] + 4 HCl → ZrCl₄ + 4 HF. It doesn't depend on the face.", "r²SCAN+rVV10": 3.38, "HSE06-D3(BJ)": 2.84, "rev-vdW-DF2": 2.78, "RPBE": 1.34, "ωB97M-V": 3.5}, {"member": "β-ZrF₄(100)", "note": "[Zr's share of the crystal] + 4 HCl → ZrCl₄ + 4 HF. It doesn't depend on the face.", "r²SCAN+rVV10": 3.38, "HSE06-D3(BJ)": 2.84, "rev-vdW-DF2": 2.78, "RPBE": 1.34, "ωB97M-V": 3.5}, {"member": "β-ZrF₄(100) with one added ZrF₄ unit", "note": "[Zr's share of the crystal] + 4 HCl → ZrCl₄ + 4 HF. It doesn't depend on the face.", "r²SCAN+rVV10": 3.38, "HSE06-D3(BJ)": 2.84, "rev-vdW-DF2": 2.78, "RPBE": 1.34, "ωB97M-V": 3.5}], "agreement": {"margin": 0.03, "all methods but RPBE": {"on_each_member's_sign": {"agree": 6, "disagree": 1}, "on_each_pair's_order": {"agree": 6, "disagree": 0, "too_close_to_tell": 15}}, "all methods": {"on_each_member's_sign": {"agree": 6, "disagree": 1}, "on_each_pair's_order": {"agree": 6, "disagree": 0, "too_close_to_tell": 15}}, "HSE06-D3(BJ) against r²SCAN+rVV10": {"on_each_member's_sign": {"agree": 6, "disagree": 1}, "on_each_pair's_order": {"agree": 6, "disagree": 0, "too_close_to_tell": 15}, "mean_difference": -0.606, "mean_absolute_difference_as_percent_of_the_mean_size": 19.9, "mean_absolute_difference_in_changes_between_members_as_percent_of_their_mean_size": 10.2}, "rev-vdW-DF2 against r²SCAN+rVV10": {"on_each_member's_sign": {"agree": 6, "disagree": 0, "too_close_to_tell": 1}, "on_each_pair's_order": {"agree": 6, "disagree": 0, "too_close_to_tell": 15}, "mean_difference": -0.646, "mean_absolute_difference_as_percent_of_the_mean_size": 21.2, "mean_absolute_difference_in_changes_between_members_as_percent_of_their_mean_size": 5.5}, "ωB97M-V against r²SCAN+rVV10": {"on_each_member's_sign": {"agree": 7, "disagree": 0}, "on_each_pair's_order": {"agree": 6, "disagree": 0, "too_close_to_tell": 15}, "mean_difference": 0.0286, "mean_absolute_difference_as_percent_of_the_mean_size": 3.6, "mean_absolute_difference_in_changes_between_members_as_percent_of_their_mean_size": 16.4}, "RPBE against r²SCAN+rVV10": {"on_each_member's_sign": {"agree": 6, "disagree": 1}, "on_each_pair's_order": {"agree": 15, "disagree": 0, "too_close_to_tell": 6}, "mean_difference": -2.03, "mean_absolute_difference_as_percent_of_the_mean_size": 66.7, "mean_absolute_difference_in_changes_between_members_as_percent_of_their_mean_size": 15.0}}}, {"quantity": "the energy to take up the last ligand from another reagent, in eV", "methods_and_checks": ["A model of a step in thermal atomic layer etching. Materials and reagents are varied systematically, so this pair needn't be a known or workable etch. Each value is the energy of its equation's right side less the left, so a large positive one is a very unfavourable step. What isn't in square brackets is a gas. Each gas is the one written molecule, though some would condense or form dimers, as those of Al and Ga do strongly. Plane-wave PAW DFT, with no zero-point terms. Learned potentials proposed the structures, r²SCAN+rVV10 converged them, and any other method is a single point on those. RPBE has no dispersion term, so can put a state that dispersion binds, as it does a large adsorbed molecule, far too high. This sort missed our check against the temperatures at which chlorosilanes and TiCl₄ begin to etch fluoride powders, which tests only an order. Over 17 cases, the energy of an atom's whole removal from one flat face in r²SCAN+rVV10 put 28 of 38 like pairs (74%) in the measured order, where the mark was 75% and chance gives 50%. Those cases rest on seven slabs, and no other ligand or sort of surface was tested. With two or more ligands on the atom, one search alone can miss a far lower form. "], "members": [{"member": "HfF₄(-111)", "note": "[Hf with 3 Cl] + SiCl₄ → [Hf with 4 Cl] + SiFCl₃. With 4 Cl, 1 of the surface's own F has gone to a new site, and that state's energy includes this, on which the methods can differ much. By a learned potential, the surface with 4 Cl on its Hf atom and 4 F fewer is metastable by about 0.7 eV. This slab ends otherwise than ZrF₄'s of the same face, with two terminal F on the site for one, so their difference isn't the element's.", "HSE06-D3(BJ)": 0.31, "rev-vdW-DF2": 0.29, "RPBE": 0.48}, {"member": "HfF₄(100)", "note": "[Hf with 3 Cl] + SiCl₄ → [Hf with 4 Cl] + SiFCl₃. With 4 Cl, a ligand is mainly bonded to a neighbouring Hf atom. By a learned potential, the surface with 4 Cl on its Hf atom and 4 F fewer is metastable by about 0.6 eV.", "r²SCAN+rVV10": 0.29, "HSE06-D3(BJ)": 0.26, "rev-vdW-DF2": 0.3, "ωB97M-V": 0.31}, {"member": "HfF₄(100) with one added HfF₄ unit", "note": "[Hf with 3 Cl] + SiCl₄ → [Hf with 4 Cl] + SiFCl₃. It starts from a rebuilt surface, 0.09 eV below the prepared one in r²SCAN+rVV10, in which the Hf atom has 6 F as neighbours. HSE06-D3(BJ), rev-vdW-DF2 and above all RPBE put the prepared surface below the rebuilt one, which shifts their values wherever only one side is rebuilt. With 4 Cl, the Hf atom has moved 2.0 Å from its place in the rebuilt surface. With 4 Cl, a ligand is mainly bonded to a neighbouring Hf atom.", "r²SCAN+rVV10": -0.12, "HSE06-D3(BJ)": -0.15, "rev-vdW-DF2": -0.14, "RPBE": -0.09, "ωB97M-V": -0.16}, {"member": "SnF₄(001)", "note": "[Sn with 3 Cl] + SiCl₄ → [Sn with 4 Cl] + SiFCl₃. With 3 Cl, 1 Cl lies under the surface, and no way there was calculated. So that state's energy isn't that of binding on top. With 4 Cl, 1 Cl lies under the surface, and no way there was calculated. So that state's energy isn't that of binding on top. By a learned potential, the surface with 3 Cl on its Sn atom and 3 F fewer is metastable by about 0.8 eV.", "RPBE": -0.35, "ωB97M-V": -0.13}, {"member": "amorphous HfF₄", "note": "[Hf with 3 Cl] + SiCl₄ → [Hf with 4 Cl] + SiFCl₃. By a learned potential, the surface with 4 Cl on its Hf atom and 4 F fewer is metastable by about 0.6 eV. Its own record lists a doubt.", "r²SCAN+rVV10": 0.26, "HSE06-D3(BJ)": 0.26, "rev-vdW-DF2": 0.25, "RPBE": 0.42, "ωB97M-V": 0.26}, {"member": "amorphous HfOF₂", "note": "[Hf with 3 Cl] + SiCl₄ → [Hf with 4 Cl] + SiFCl₃. It starts from a rebuilt surface, 0.24 eV below the prepared one in r²SCAN+rVV10, in which the Hf atom has moved 2.1 Å and has 6 F and 1 O as neighbours. With 3 Cl, 1 of the surface's own F has gone to a new site, and that state's energy includes this, on which the methods can differ much. Its own record lists a doubt.", "r²SCAN+rVV10": -0.01, "HSE06-D3(BJ)": 0.0, "rev-vdW-DF2": 0.09, "ωB97M-V": -0.07}, {"member": "amorphous HfO₂ with 6.7 F per nm²", "note": "[Hf with 3 Cl] + SiCl₄ → [Hf with 4 Cl] + SiFCl₃. It starts from a rebuilt surface, 0.21 eV below the prepared one in r²SCAN+rVV10, in which the Hf atom has 5 F and 1 O as neighbours. An O and an F beside that atom have traded sites. With 4 Cl, 1 of the surface's own O has changed site. That state's energy includes this, on which the methods can differ much. By a learned potential, the surface with 4 Cl on its Hf atom and 4 F fewer is metastable by about 0.4 eV. The whole face can rebuild to a lower form. Its own record lists a doubt.", "r²SCAN+rVV10": -0.02, "HSE06-D3(BJ)": -0.04, "rev-vdW-DF2": 0.07, "RPBE": 0.56, "ωB97M-V": -0.16}, {"member": "amorphous ZrF₄", "note": "[Zr with 3 Cl] + SiCl₄ → [Zr with 4 Cl] + SiFCl₃. With 4 Cl, the Zr atom has moved 3.0 Å from its site, and is already partly removed. By a learned potential, the surface with 4 Cl on its Zr atom and 4 F fewer is metastable by about 0.3 eV. Its own record lists a doubt.", "HSE06-D3(BJ)": -0.05, "rev-vdW-DF2": -0.09, "ωB97M-V": 0.28}, {"member": "fluorinated anatase TiO₂(101), with 10.3 F per nm²", "note": "[Ti with 3 Cl] + SiCl₄ → [Ti with 4 Cl] + SiFCl₃. With 3 Cl, 1 of the surface's own O has changed site. That state's energy includes this, on which the methods can differ much. With 3 Cl, the Ti atom has moved 3.9 Å from its site, and is already partly removed. With 4 Cl, 1 of the surface's own O has changed site. That state's energy includes this, on which the methods can differ much. With 4 Cl, the Ti atom has moved 3.9 Å from its site, and is already partly removed. By a learned potential, the surface with 3 Cl on its Ti atom and 3 F fewer is metastable by about 1.5 eV.", "r²SCAN+rVV10": -0.22, "HSE06-D3(BJ)": -0.29, "rev-vdW-DF2": -0.2, "RPBE": -0.06, "ωB97M-V": -0.2}, {"member": "fluorinated monoclinic HfO₂(-111), with 18.3 F per nm²", "note": "[Hf with 3 Cl] + SiCl₄ → [Hf with 4 Cl] + SiFCl₃. It starts from a rebuilt surface, 1.19 eV below the prepared one in r²SCAN+rVV10, in which the Hf atom has already come out onto the surface, 6.3 Å from its site, and has 6 F as neighbours. An O and an F have also traded sites 8 Å from that atom, which gives 0.2 eV of that gain. The whole face can rebuild to a lower form. Its own record lists a doubt.", "r²SCAN+rVV10": -0.02, "HSE06-D3(BJ)": -0.07, "rev-vdW-DF2": 0.0, "RPBE": 0.14, "ωB97M-V": -0.04}, {"member": "fluorinated monoclinic ZrO₂(-111), with 18.0 F per nm²", "note": "[Zr with 3 Cl] + SiCl₄ → [Zr with 4 Cl] + SiFCl₃. It starts from a rebuilt surface, 0.85 eV below the prepared one in r²SCAN+rVV10, in which the Zr atom has already come out onto the surface, 6.4 Å from its site, and has 6 F as neighbours. An O and an F have also traded sites 8 Å from that atom, which gives 0.2 eV of that gain. The whole face can rebuild to a lower form. Its own record lists a doubt.", "r²SCAN+rVV10": -0.06, "HSE06-D3(BJ)": -0.09, "rev-vdW-DF2": -0.02, "RPBE": 0.13, "ωB97M-V": -0.05}, {"member": "fluorinated rutile SnO₂(110), with 9.3 F per nm²", "note": "[Sn with 3 Cl] + SiCl₄ → [Sn with 4 Cl] + SiFCl₃. With 3 Cl, 1 of the surface's own O has changed site. That state's energy includes this, on which the methods can differ much. With 3 Cl, the Sn atom has moved 2.7 Å from its site, and is already partly removed. With 4 Cl, the Sn atom has moved 3.1 Å from its site, and is already partly removed. By a learned potential, the surface with 4 Cl on its Sn atom and 4 F fewer is metastable by about 3.6 eV. Its own record lists a doubt.", "r²SCAN+rVV10": 0.35, "HSE06-D3(BJ)": 0.27, "rev-vdW-DF2": 0.21, "RPBE": 0.28, "ωB97M-V": 0.34}, {"member": "β-ZrF₄(-111)", "note": "[Zr with 3 Cl] + SiCl₄ → [Zr with 4 Cl] + SiFCl₃. By a learned potential, the surface with 4 Cl on its Zr atom and 4 F fewer is metastable by about 0.4 eV.", "r²SCAN+rVV10": 0.21, "HSE06-D3(BJ)": 0.28, "rev-vdW-DF2": 0.34, "RPBE": 0.8}, {"member": "β-ZrF₄(100)", "note": "[Zr with 3 Cl] + SiCl₄ → [Zr with 4 Cl] + SiFCl₃. By a learned potential, the surface with 4 Cl on its Zr atom and 4 F fewer is metastable by about 0.6 eV.", "r²SCAN+rVV10": 0.26, "rev-vdW-DF2": 0.28, "RPBE": 0.45, "ωB97M-V": 0.3}, {"member": "β-ZrF₄(100) with one added ZrF₄ unit", "note": "[Zr with 3 Cl] + SiCl₄ → [Zr with 4 Cl] + SiFCl₃. It starts from a rebuilt surface, 0.06 eV below the prepared one in r²SCAN+rVV10, in which the Zr atom has 6 F as neighbours. HSE06-D3(BJ), rev-vdW-DF2 and above all RPBE put the prepared surface below the rebuilt one, which shifts their values wherever only one side is rebuilt. With 4 Cl, the Zr atom has moved 2.0 Å from its place in the rebuilt surface. With 4 Cl, a ligand is mainly bonded to a neighbouring Zr atom.", "r²SCAN+rVV10": -0.12, "rev-vdW-DF2": -0.12, "RPBE": -0.05, "ωB97M-V": -0.12}]}, {"quantity": "the energy of the whole removal from this site by that reagent, in eV", "methods_and_checks": ["A model of a step in thermal atomic layer etching. Materials and reagents are varied systematically, so this pair needn't be a known or workable etch. Each value is the energy of its equation's right side less the left, so a large positive one is a very unfavourable step. What isn't in square brackets is a gas. Each gas is the one written molecule, though some would condense or form dimers, as those of Al and Ga do strongly. Plane-wave PAW DFT, with no zero-point terms. Learned potentials proposed the structures, r²SCAN+rVV10 converged them, and any other method is a single point on those. RPBE has no dispersion term, so can put a state that dispersion binds, as it does a large adsorbed molecule, far too high. This sort missed our check against the temperatures at which chlorosilanes and TiCl₄ begin to etch fluoride powders, which tests only an order. Over 17 cases, the energy of an atom's whole removal from one flat face in r²SCAN+rVV10 put 28 of 38 like pairs (74%) in the measured order, where the mark was 75% and chance gives 50%. Those cases rest on seven slabs, and no other ligand or sort of surface was tested. With two or more ligands on the atom, one search alone can miss a far lower form. "], "members": [{"member": "HfF₄(-111)", "note": "[surface] + 4 SiCl₄ → [vacancy] + HfCl₄ + 4 SiFCl₃. This slab ends otherwise than ZrF₄'s of the same face, with two terminal F on the site for one, so their difference isn't the element's.", "r²SCAN+rVV10": 1.55, "HSE06-D3(BJ)": 1.55, "rev-vdW-DF2": 1.27, "RPBE": 0.21, "ωB97M-V": 1.62}, {"member": "HfF₄(100)", "note": "[surface] + 4 SiCl₄ → [vacancy] + HfCl₄ + 4 SiFCl₃.", "r²SCAN+rVV10": 2.24, "HSE06-D3(BJ)": 1.98, "rev-vdW-DF2": 1.61, "RPBE": -0.14, "ωB97M-V": 2.35}, {"member": "HfF₄(100) with one added HfF₄ unit", "note": "[surface] + 4 SiCl₄ → [vacancy] + HfCl₄ + 4 SiFCl₃. It starts from a rebuilt surface, 0.09 eV below the prepared one in r²SCAN+rVV10, in which the Hf atom has 6 F as neighbours. HSE06-D3(BJ), rev-vdW-DF2 and above all RPBE put the prepared surface below the rebuilt one, which shifts their values wherever only one side is rebuilt.", "r²SCAN+rVV10": 0.8, "ωB97M-V": 0.94}, {"member": "SnF₄(001)", "note": "[surface] + 4 SiCl₄ → [vacancy] + SnCl₄ + 4 SiFCl₃.", "r²SCAN+rVV10": 0.93, "HSE06-D3(BJ)": 0.47, "rev-vdW-DF2": -0.12, "RPBE": -1.74, "ωB97M-V": 0.63}, {"member": "amorphous HfF₄", "note": "[surface] + 4 SiCl₄ → [vacancy] + HfCl₄ + 4 SiFCl₃. Its own record lists a doubt.", "r²SCAN+rVV10": 1.59, "HSE06-D3(BJ)": 1.48, "rev-vdW-DF2": 1.15, "ωB97M-V": 1.72}, {"member": "amorphous HfOF₂", "note": "[surface] + 4 SiCl₄ → [vacancy] + HfCl₄ + 4 SiFCl₃. It starts from a rebuilt surface, 0.24 eV below the prepared one in r²SCAN+rVV10, in which the Hf atom has moved 2.1 Å and has 6 F and 1 O as neighbours. Its own record lists a doubt.", "r²SCAN+rVV10": 1.78, "HSE06-D3(BJ)": 1.4, "rev-vdW-DF2": 1.17, "ωB97M-V": 1.95}, {"member": "amorphous HfO₂ with 6.7 F per nm²", "note": "[surface] + 4 SiCl₄ → [vacancy] + HfCl₄ + 4 SiFCl₃. It starts from a rebuilt surface, 0.21 eV below the prepared one in r²SCAN+rVV10, in which the Hf atom has 5 F and 1 O as neighbours. An O and an F beside that atom have traded sites. Around the vacancy, 1 of the surface's own O has changed site. That state's energy includes this, on which the methods can differ much. The whole face can rebuild to a lower form. Its own record lists a doubt.", "r²SCAN+rVV10": 3.12, "HSE06-D3(BJ)": 3.02, "rev-vdW-DF2": 2.55, "RPBE": 1.02, "ωB97M-V": 3.33}, {"member": "amorphous ZrF₄", "note": "[surface] + 4 SiCl₄ → [vacancy] + ZrCl₄ + 4 SiFCl₃. Its own record lists a doubt.", "r²SCAN+rVV10": 1.59, "HSE06-D3(BJ)": 1.55, "rev-vdW-DF2": 1.36, "ωB97M-V": 1.76}, {"member": "fluorinated anatase TiO₂(101), with 10.3 F per nm²", "note": "[surface] + 4 SiCl₄ → [vacancy] + TiCl₄ + 4 SiFCl₃. Around the vacancy, 1 of the surface's own O has changed site. That state's energy includes this, on which the methods can differ much.", "r²SCAN+rVV10": 2.23, "HSE06-D3(BJ)": 2.46, "rev-vdW-DF2": 1.77, "RPBE": 0.28, "ωB97M-V": 2.4}, {"member": "fluorinated monoclinic HfO₂(-111), with 18.3 F per nm²", "note": "[surface] + 4 SiCl₄ → [vacancy] + HfCl₄ + 4 SiFCl₃. It starts from a rebuilt surface, 1.19 eV below the prepared one in r²SCAN+rVV10, in which the Hf atom has already come out onto the surface, 6.3 Å from its site, and has 6 F as neighbours. An O and an F have also traded sites 8 Å from that atom, which gives 0.2 eV of that gain. The whole face can rebuild to a lower form. Its own record lists a doubt.", "r²SCAN+rVV10": 1.37, "HSE06-D3(BJ)": 1.34, "rev-vdW-DF2": 1.11, "RPBE": 0.08, "ωB97M-V": 1.53}, {"member": "fluorinated monoclinic ZrO₂(-111), with 18.0 F per nm²", "note": "[surface] + 4 SiCl₄ → [vacancy] + ZrCl₄ + 4 SiFCl₃. It starts from a rebuilt surface, 0.85 eV below the prepared one in r²SCAN+rVV10, in which the Zr atom has already come out onto the surface, 6.4 Å from its site, and has 6 F as neighbours. An O and an F have also traded sites 8 Å from that atom, which gives 0.2 eV of that gain. The whole face can rebuild to a lower form. Its own record lists a doubt.", "r²SCAN+rVV10": 1.27, "HSE06-D3(BJ)": 1.28, "rev-vdW-DF2": 1.06, "RPBE": 0.01, "ωB97M-V": 1.5}, {"member": "fluorinated rutile SnO₂(110), with 9.3 F per nm²", "note": "[surface] + 4 SiCl₄ → [vacancy] + SnCl₄ + 4 SiFCl₃. Its own record lists a doubt.", "r²SCAN+rVV10": 2.32, "HSE06-D3(BJ)": 2.16, "rev-vdW-DF2": 1.3, "RPBE": -0.54, "ωB97M-V": 2.32}, {"member": "β-ZrF₄(-111)", "note": "[surface] + 4 SiCl₄ → [vacancy] + ZrCl₄ + 4 SiFCl₃.", "r²SCAN+rVV10": 1.36, "HSE06-D3(BJ)": 1.24, "rev-vdW-DF2": 0.99, "ωB97M-V": 1.53}, {"member": "β-ZrF₄(100)", "note": "[surface] + 4 SiCl₄ → [vacancy] + ZrCl₄ + 4 SiFCl₃.", "r²SCAN+rVV10": 2.06, "HSE06-D3(BJ)": 1.92, "rev-vdW-DF2": 1.53, "RPBE": -0.23, "ωB97M-V": 2.28}, {"member": "β-ZrF₄(100) with one added ZrF₄ unit", "note": "[surface] + 4 SiCl₄ → [vacancy] + ZrCl₄ + 4 SiFCl₃. It starts from a rebuilt surface, 0.06 eV below the prepared one in r²SCAN+rVV10, in which the Zr atom has 6 F as neighbours. HSE06-D3(BJ), rev-vdW-DF2 and above all RPBE put the prepared surface below the rebuilt one, which shifts their values wherever only one side is rebuilt.", "r²SCAN+rVV10": 0.71, "ωB97M-V": 0.91}]}]}